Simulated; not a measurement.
{"formula": "Pt3Ge4", "space_group": "R-3m", "property": "Bader charges", "method": {"name": "r²SCAN, with Bader's analysis of the density", "program": "our DFT code", "known_error": "In our tests on over 100 crystals, our DFT code's and VASP's mean charges of an element differed by 0.01 e in the median, and by about 0.3 e at most, in perchlorates, where our DFT code's match a calculation with all the electrons."}, "notes": ["Sites are numbered by element in the order of the structure's list, and are given only where an element's atoms differ by 0.05 e or more.", "A Bader charge is not an oxidation state: in a salt it's usually smaller, and in an alloy it also counts how the atoms share the space.", "Our own script averages the atoms' charges, and gives any maximum of the density on a bond between two like atoms of a non-metal or metalloid to those atoms.", "Electrons between the atoms, as in an electride, count as an atom's unless the density has a maximum there.", "The values leave out spin–orbit coupling."], "values": {"mean_charges_e": {"Pt": -0.8, "Ge": 0.6}, "charges_of_unlike_sites_e": {"Pt1": -0.69, "Pt2": -0.85, "Ge1": 0.64, "Ge2": 0.56}, "mean_basin_volumes_Å3": {"Pt": 20.8, "Ge": 15.3}}, "structure": {"cell": {"a": 3.992, "c": 26.858}, "sites": [["Pt", "3a", 0, 0, 0], ["Pt", "6c", 0, 0, 0.101], ["Ge", "6c", 0, 0, 0.1976], ["Ge", "6c", 0, 0, 0.3805]], "relaxed_in": "r²SCAN", "starting_structure": "a calculated one from the Alexandria database"}, "ground_state": {"method": "r²SCAN", "program": "our DFT code", "energy_above_hull_meV_per_atom": 54, "magnetic_order": "none"}, "run_times": {"this_property": ["Our DFT code, r²SCAN single point with Bader charges (7 atoms, 784 k-points): 24 s on 4 vCPUs (AMD EPYC)."]}}